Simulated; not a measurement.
{"formula": "Bi3BS6", "space_group": "Cmc2_1", "property": "band gap under pressure", "method": {"name": "r²SCAN, from cells of slightly less and more volume with the shape and atoms relaxed, at 0 K", "program": "dft", "known_error": "In our tests of r²SCAN on nine mostly stiff crystals without moments, the gap's dE/d ln V was on average 1.0 eV from the measured one and its dE/dP 7 meV per GPa, though a soft crystal's error per GPa can be many times that."}, "notes": ["The slopes leave out spin–orbit coupling, which can change them.", "The remaining notes are on the crystal's structure and ground state.", "Without spin–orbit coupling, the gap in r²SCAN of a compound of Pb, Bi or Po can be far wider than the real one, as it is in PbTe and Bi₂Te₃.", "With spin–orbit coupling a gap in r²SCAN is usually too narrow, so it needn't be nearer the real one than the gap without."], "values": {"gap_slope_with_pressure_meV_per_GPa": null, "gap_slope_with_log_volume_eV": null, "least_direct_gap_slope_with_log_volume_eV": null, "hydrostatic_bulk_modulus_GPa": null}, "structure": {"cell": {"a": 10.808, "b": 13.447, "c": 6.423}, "sites": [["Bi", "4a", 0, 0.1059, 0], ["Bi", "8b", 0.1842, 0.3932, 0.0679], ["B", "4a", 0, 0.3053, 0.6242], ["S", "4a", 0, 0.2889, 0.3272], ["S", "4a", 0, 0.44, 0.734], ["S", "8b", 0.1474, 0.2451, 0.7522], ["S", "8b", 0.16, 0.0232, 0.2939]], "relaxed_in": "r²SCAN", "starting_structure": "a calculated one from the Alexandria database"}, "ground_state": {"method": "r²SCAN", "program": "dft", "energy_above_hull_meV_per_atom": 73, "band_gap_eV": 1.58, "band_gap_with_spin_orbit_eV": 1.15, "magnetic_order": "none"}, "notes_on_the_results": {"notes": ["Under pressure the cell's shape doesn't follow smoothly, so the numbers that follow may be far off, and don't count as results. With 2% less and more volume (steps of 0.02 in ln V), and the shape and atoms relaxed, the pressure changes by +1.18 and −0.87 GPa, which is a bulk modulus of 51.1 GPa. Each 1% of volume changes a by 0.40%, b by 0.60% and c by 0.01%. The r²SCAN gap changes by +45 meV when squeezed and by −45 meV when stretched, so dE/d ln V is −2.26 eV and dE/dP is 44.2 meV per GPa. The least direct gap changes by +46 meV when squeezed and by −60 meV when stretched. Those make no single slope. The squeezed side alone gives a dE/d ln V of −2.29 eV and the stretched side −2.98, and neither counts as a result."]}, "run_times": {"this_property": ["r²SCAN relaxation in a fixed cell, 8 runs (20 atoms, 90 k-points): from 27 s (4 steps) to 45 s (7 steps) on 16 vCPUs (AMD EPYC), summing to 5.0 min.", "r²SCAN single point with band energies, 3 runs (20 atoms, 24 k-points, bands at 27 k-points): 12 to 15 s each on 16 vCPUs (AMD EPYC), summing to 39 s.", "Together these used 91 vCPU-minutes."]}}